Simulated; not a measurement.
{"formula": "Sc6Ag5Au", "space_group": "Cmmm", "property": "orbital make-up of the electronic states", "method": {"name": "r²SCAN, with Löwdin's projections of the states", "program": "our DFT code", "known_error": "In our tests on 61 crystals, our DFT code and VASP agreed within 0.05 eV on a centre and 1 point on a share nine times in ten, but another choice of orbitals often changes a share by 10 to 60% of itself, and typically moves a centre by 0.1 eV, or by 0.3 for an early metal's d and 0.7 for a metal's p."}, "notes": ["Our DFT code projects the states on free atoms' orbitals, made orthogonal by Löwdin's method, and our own script averages over energy, so counts and shares are approximate.", "A shell's centre is the mean energy of the middle 80% of its filled states, over all its element's atoms, and its marks are the means around their 10% and 90% points. Its count includes its share of the bonds, so a formally empty shell has one too.", "Energies are from the Fermi level, and states are counted down to −12 eV, or −17 for Sc 3d. A shell may have gaps between its marks, so its centre is a mean and needn't be a level. Weight in a distant band can pull a mark far out, and the centre too.", "Densities of states are of both spins, and are converged to about 5%, except beside narrow peaks and in dips. Those at the Fermi level are averaged over about 0.1 eV, so beside a steep edge they take in its tail.", "The rest of the states lies in shells that aren't named, such as most elements' outer s, or in no orbital, as between the atoms. Most metals' empty p shells aren't projected on, so their neighbours' counts and shares take in part of that weight.", "The d shell of Sc is wide enough to take in part of the neighbours' states, so its weight in the filled states and at the Fermi level can be too high.", "These states are calculated without spin–orbit coupling, which would split Au 5d."], "values": {"filled_shells": {"Sc 3d": {"electrons_per_atom": 1.8, "centre_eV": -1.87, "lower_mark_eV": -5.5, "upper_mark_eV": -0.2}, "Ag 4d": {"electrons_per_atom": 9.7, "centre_eV": -5.36, "lower_mark_eV": -5.9, "upper_mark_eV": -4.6}, "Au 5d": {"electrons_per_atom": 9.6, "centre_eV": -5.23, "lower_mark_eV": -5.8, "upper_mark_eV": -4.4}}, "states_at_the_fermi_level_per_eV_per_atom": 0.68, "mean_states_per_eV_per_atom_in_ranges_from_the_fermi_level": {"−1.5 to 0 eV": 0.58, "−0.3 to 0 eV": 0.67, "0 to 0.3 eV": 0.74, "0 to 1.5 eV": 1.14}, "shares_at_the_fermi_level_percent": {"Sc 3d": 65, "Ag 4d": 4, "Au 5d": 1, "the rest": 30}, "states_at_the_fermi_level_per_eV_per_atom_of_its_element": {"Sc 3d": 0.88, "Ag 4d": 0.065, "Au 5d": 0.083}}, "structure": {"cell": {"a": 4.82, "b": 14.474, "c": 6.812}, "sites": [["Sc", "4k", 0, 0, 0.2544], ["Sc", "8n", 0, 0.3351, 0.2504], ["Ag", "2b", 0.5, 0, 0], ["Ag", "4i", 0, 0.1656, 0], ["Ag", "4j", 0, 0.1715, 0.5], ["Au", "2c", 0.5, 0, 0.5]], "relaxed_in": "r²SCAN", "starting_structure": "a calculated one from the Alexandria database"}, "ground_state": {"method": "r²SCAN", "program": "our DFT code", "energy_above_hull_meV_per_atom": 12, "magnetic_order": "none"}, "notes_on_the_results": {"notes": ["Within 1.5 eV of the Fermi level the density of states, per eV and atom and averaged over about 0.1 eV, is highest (2.03) at +0.60 eV. It stays above half of that from +0.28 to +0.72 eV. Within 1.5 eV of the Fermi level it is lowest (0.24) at the lower end of that range."]}, "run_times": {"this_property": ["Our DFT code, r²SCAN single point with density of states (12 atoms, 320 k-points, 1,960-point k-mesh for the density of states): 53 s on 16 vCPUs (AMD EPYC)."]}}